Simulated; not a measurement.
{"series": "Defects on Ge's site in ordered SiGe, at a charge of +2, as scatterers of heat", "what_changes": "the guest", "about": "These values are gathered from the members' own records, and the series may have further members that aren't given here. A pair of members is compared in the methods that have both. The methods disagree on it if two put it in opposite orders, each by more than any stated margin, and it's otherwise too close to tell if one is within that margin. Signs are counted likewise. A percentage is null where the mean size is within the margin. Agreement between methods doesn't show that they're right.", "quantities": [{"quantity": "the thermal resistivity that 1e20 defects per cm³ add at 300 K, in m K/kW", "methods_and_checks": ["Each value is from VASP's force constants in that method, our T-matrix for one defect, and phono3py's Boltzmann equation, with our own sum over the three lowest branches. HSE06 and PBEsol take part of their force constants from r²SCAN, so the three aren't independent. Scattering by free carriers is left out, and for dopants that give them the measured added resistivity is typically four times r²SCAN's. For other impurities r²SCAN's is typically off by a factor of 1.6, either way. Both missed our pass mark of 1.5. Defects nearly always lower the conductivity, so the tally of signs says little here."], "members": [{"member": "a vacancy", "note": "It's rough in r²SCAN and HSE06, for a reason that its own record gives.", "r²SCAN": 31.9, "HSE06": 32.7}, {"member": "Se", "r²SCAN": 2.59, "HSE06": 2.39, "PBEsol": 2.63}], "agreement": {"all methods": {"on_each_member's_sign": {"agree": 2, "disagree": 0}, "on_each_pair's_order": {"agree": 1, "disagree": 0}}, "HSE06 against r²SCAN": {"on_each_member's_sign": {"agree": 2, "disagree": 0}, "on_each_pair's_order": {"agree": 1, "disagree": 0}, "mean_difference": 0.3, "mean_absolute_difference_as_percent_of_the_mean_size": 2.9, "mean_absolute_difference_in_changes_between_members_as_percent_of_their_mean_size": 3.4}}}, {"quantity": "the fall in the conductivity, as a mean over directions, at 300 K with 1e20 defects per cm³, in per cent", "methods_and_checks": ["Each value is from VASP's force constants in that method, our T-matrix for one defect, and phono3py's Boltzmann equation, with our own sum over the three lowest branches. HSE06 and PBEsol take part of their force constants from r²SCAN, so the three aren't independent. Scattering by free carriers is left out, and for dopants that give them the measured added resistivity is typically four times r²SCAN's. For other impurities r²SCAN's is typically off by a factor of 1.6, either way. Both missed our pass mark of 1.5. Defects nearly always lower the conductivity, so the tally of signs says little here."], "members": [{"member": "a vacancy", "note": "It's rough in r²SCAN and HSE06, for a reason that its own record gives.", "r²SCAN": 80.3, "HSE06": 81.4}, {"member": "Se", "r²SCAN": 24.9, "HSE06": 24.2, "PBEsol": 22.0}], "agreement": {"margin": 1.0, "all methods": {"on_each_member's_sign": {"agree": 2, "disagree": 0}, "on_each_pair's_order": {"agree": 1, "disagree": 0}}, "HSE06 against r²SCAN": {"on_each_member's_sign": {"agree": 2, "disagree": 0}, "on_each_pair's_order": {"agree": 1, "disagree": 0}, "mean_difference": 0.2, "mean_absolute_difference_as_percent_of_the_mean_size": 1.7, "mean_absolute_difference_in_changes_between_members_as_percent_of_their_mean_size": 3.2}}}]}